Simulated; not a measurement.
{"formula": "Na2CdSnCl6", "space_group": "R3", "property": "effective masses", "method": {"name": "r²SCAN+rVV10 without spin–orbit coupling or phonons, as the bare bands' conductivity masses, averaged over each edge's carriers at 300 K", "program": "The DFT code and BoltzTraP2 26.3.1", "known_error": "In our tests against HSE06 with spin–orbit coupling, r²SCAN's mean masses were 8% off for the electrons of 12 semiconductors and 13% off for the holes of nine, which were mostly too light."}, "notes": ["A carrier's mass is the harmonic mean over directions.", "The distance to the next band is the least at one k-point, among the states within 0.1 eV of the edge.", "Spin–orbit coupling on its heavy atoms can change the masses markedly.", "Coordinates of k are in the reciprocal axes of the conventional cell.", "The remaining notes are on the crystal's structure and ground state.", "The gap of a halide in r²SCAN+rVV10 is typically 25 to 35% too narrow, by our tests."], "structure": {"cell": {"a": 6.904, "c": 18.639}, "sites": [["Na", "3a", 0, 0, 0], ["Na", "3a", 0, 0, 0.4948], ["Cd", "3a", 0, 0, 0.6939], ["Sn", "3a", 0, 0, 0.1975], ["Cl", "9b", 0.0242, 0.339, 0.7625], ["Cl", "9b", 0.0346, 0.6635, 0.2672]], "relaxed_in": "r²SCAN+rVV10", "starting_structure": "a calculated one from the Alexandria database"}, "values": {"electron_mass_mₑ": 0.87, "electron_masses_by_direction_mₑ": {"in the ab plane": 1.0, "along c": 0.67}, "electron_density_of_states_mass_mₑ": 1.9, "effective_density_of_conduction_states_at_300_K_per_cm3": 6.5e+19, "conduction_bottom_at": "zone-boundary point k = (0.5, 0, 0.5)", "distance_to_the_next_conduction_band_eV": 1.01, "hole_mass_mₑ": 2.3, "hole_masses_by_direction_mₑ": {"in the ab plane": 3.0, "along c": 1.6}, "hole_density_of_states_mass_mₑ": 6.2, "effective_density_of_valence_states_at_300_K_per_cm3": 3.8e+20, "valence_top_at": "zone-boundary point k = (0, 0.5, 1)", "distance_to_the_next_valence_band_eV": 1.5}, "ground_state": {"method": "r²SCAN+rVV10", "program": "dft", "energy_above_hull_meV_per_atom": 38, "magnetic_order": "none"}, "run_times": {"this_property": ["r²SCAN+rVV10 single point with band energies (10 atoms, 50 k-points, bands at 40 k-points): 33 s on 4 vCPUs (Intel Xeon).", "r²SCAN+rVV10 single point with band energies, 4 runs (10 atoms, 50 k-points): from 17 s to 21 s (both of those: bands at 320 k-points) on 16 vCPUs (Intel Xeon), summing to 79 s.", "BoltzTraP2, band interpolation and Boltzmann transport (10 atoms, 2 bands, 539 irreducible k-points): 4 s on 4 vCPUs (AMD EPYC).", "Together these used 24 vCPU-minutes."]}}